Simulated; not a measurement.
{"property": "formation energy and charge levels of a defect in a 2D semiconductor or insulator", "host": "monolayer SnS₂ (1T)", "formula": "SnS2", "defect": "an adatom of Se", "symbol": "Se_ad", "series": ["Adatoms on monolayer SnS₂, with what is put in changing", "Monolayers with Se as an adatom, with the host changing"], "method": "Plane-wave PAW DFT in our DFT code, on a free-standing monolayer that repeats only in its plane, with no symmetry and no vibrations. r²SCAN+rVV10 made 79 rough relaxations in a cell of 36 sites at one k-point, from different sites, remade bonds, random moves and net spins, and from the lowest neutral shapes among 120 relaxations in a learned potential. The search had no starts from the learned potential PET-MAD. In 3,051 other cases its starts gave a neutral form over 0.1 eV (4% of a typical gap) below the other first starts' in 1.0%, and such a form of another defect in 2.4%. That test covered only neutral states. r²SCAN+rVV10 relaxed the lowest few at each charge in the main cell of 108 sites at Γ, and HSE06, which has no dispersion here, relaxed the lowest few of those, and each charge's shape at the next. r²SCAN+rVV10 also tried HSE06's lowest. rev-vdW-DF2 relaxed only r²SCAN+rVV10's lowest, or failing that HSE06's. Each of these three functionals has its own lattice, which is held. Forces were brought under 0.025 eV/Å. The charges from −2 to +2 were tried. The screened hybrid is a single point on HSE06's structure. It is r²SCAN with a share of exact exchange that follows the sheet's calculated screening, from 13% at short range to 100% at long range. Spin–orbit coupling is only in the values that name it, which are single points with any moment along the normal. Each listed charge's lowest state in the main cell was tested by our DFT code's search for lower electronic states. A charged cell is corrected to a lone defect by our own form of the dielectric-slab correction (after Komsa and others, Phys. Rev. X 4, 031044), with r²SCAN+rVV10's static polarisabilities and the far atoms' potentials.", "lab_check_and_known_error": "This kind missed its lab check for levels, sites and ionisation energies, and passed it for the type of doping. The levels were measured by tunnelling in Mo and W dichalcogenides on substrates, while these sheets are free, and are themselves uncertain by 0.1 to 0.35 eV. With spin–orbit shifts added, HSE06's one-electron levels missed 21 measured depths by 0.30 eV on average (14% of the gap, against a mark of 10%), mostly by being shallower, and ordered 87% of clearly different pairs rightly. Its charge transition levels missed 12 by 0.29 eV (15%), the screened hybrid's by 0.27 (14%), and both ordered only 55% rightly. HSE06 had the measured type of doping in 24 of 26 cases, and the site, shape or spin in 10 of 14, some of them measured on thicker crystals, and two hosts' ionisation energies missed by 3% on average. Before doubtful measurements were set aside those were 25 of 29, 10 of 15 and, for three hosts, 6%. No formation energy was checked against a measurement. In r²SCAN+rVV10, and mostly in Mo and W dichalcogenides, a cell about twice as large moved formation energies and levels by 0.02 eV on average (under 1% of the mean energy or gap), though a shallow carrier's can move by 0.2. In that functional VASP repeated 49 formation energies to 0.02 eV on average (0.7% of their mean size), and 99 levels to under 0.01 eV (0.3% of the gap). In 59 cases from across this kind, a search with three times the starts found an HSE06 state that was over 0.1 eV lower (4% of a typical gap) at 10 of 195 charges, by up to 0.85 eV, though at none in a Mo or W dichalcogenide.", "definitions": "A defect counts as named while its guests stay near their sites and no other atom leaves its own by most of a bond. Other defects of the same atoms, such as swaps, weren't searched in full. Charge transition levels are thermodynamic, between the lowest shapes and spins found at each charge, and include the weakly screened energy of charging a sheet in vacuum. Of the band gaps, only the screened hybrid's and G₀W₀'s have that energy too, so a level just beyond another method's edge (a negative depth) can be inside a free sheet's gap. The screened hybrid's depths can be a few tenths of an eV too large, as its gap is mostly wider than G₀W₀'s and lacks spin–orbit coupling. A substrate or a dielectric would narrow the gap, and make donors and acceptors shallower. A carrier spreads over the cell if its mean weight on the outer half of the atoms is over 60% of that on all. A charge that is only such a carrier isn't counted, and a method that doesn't hold a charge has no value for its levels. A defect that is positive at mid-gap acts as a donor, and one that is negative as an acceptor, while a neutral one may still be a deep trap. There two charges are given where a level lies within 0.1 eV, and a neutral defect's spread carrier counts as given up. The screening length is 2π times the in-plane polarisability. One-electron levels are Kohn–Sham eigenvalues above that method's valence band, aligned by the far atoms with no charge correction. They're among the ten bands on either side of the last filled one, less those that spread over the cell. Without spin or spin–orbit coupling each holds two electrons. HSE06's solid reservoirs have r²SCAN+rVV10's cells, which are scaled to its own minimum unless they hold layers, chains or molecules. In a limit that is rich in one of the host's elements, the monolayer sets the other's, and no further compound is considered. A method in which the monolayer is unstable against its elements has no such limits. Heights count from the bent sheet, and nearest atoms are in Å from the defect's middle, with z along the normal. Moments are Hirshfeld's. A small v is a vacancy.", "notes": ["Se_ad(0) is counted, in r²SCAN+rVV10 and the runs that start from it, with another shape. There: One Se lies 2.03 Å beyond the sheet's outer plane of atoms, in line with a site of S along the normal, with 1 S at 2.09 Å.", "At the charge -1, r²SCAN+rVV10 didn't hold a further electron at the defect.", "At the charge -2, r²SCAN+rVV10 didn't hold a further electron at the defect."], "host_values": {"lattice_constants_Å": {"HSE06": [3.66], "r²SCAN+rVV10": [3.655], "rev-vdW-DF2": [3.683]}, "bonds_in_HSE06_Å": {"Sn–S": [2.56]}, "band_gap_eV": {"HSE06": 2.52, "screened hybrid": 3.58, "r²SCAN+rVV10": 1.95, "rev-vdW-DF2": 1.48, "r²SCAN+rVV10 with spin–orbit coupling": 1.96, "G₀W₀ from r²SCAN, on HSE06's structure": 3.38}, "valence_band_from_the_vacuum_eV": {"HSE06": -7.44, "screened hybrid": -8.03, "r²SCAN+rVV10": -7.11, "rev-vdW-DF2": -6.95, "r²SCAN+rVV10 with spin–orbit coupling": -7.11}, "static_screening_length_in_r²SCAN+rVV10_Å": 46.2, "carriers_trapped_by_the_perfect_sheet": {"about": "In the same cells and methods, the sheet with no defect was searched for a pair of holes or of electrons that traps itself, from joined atoms and broken bonds, and in HSE06 for a single carrier, from a few distortions. A positive depth means that they are lower trapped than in the band, and a negative one that the state is metastable. No barrier to trapping was calculated, and none of this was checked against a measurement.", "states": [{"carriers": "two holes", "structure_in_HSE06": "Of the host's atoms, these have drawn together: S–S from 3.66 to 2.11 Å. Of the host's atoms, these have drawn apart: S–Sn from 2.56 to 3.73 Å and S–Sn from 2.56 to 3.74 Å. The sheet bends by 0.2 Å across the cell.", "transition": "(+2/0)", "above_the_valence_band_eV": {"HSE06": 0.08, "screened hybrid": 0.51, "r²SCAN+rVV10": -0.37}}]}, "formation_energy_eV_per_formula_unit": {"HSE06": -1.36, "r²SCAN+rVV10": -1.38, "rev-vdW-DF2": -1.11}}, "formation_energy_when_neutral_eV": {"caution": "Some of these results are doubtful; see the notes after them.", "from solid Se (P3_121)": {"HSE06": 1.09, "r²SCAN+rVV10": 1.16, "rev-vdW-DF2": 1.0}, "notes_on_the_results": {"caution": ["At the charge 0, r²SCAN+rVV10 has another shape or spin than HSE06, and rev-vdW-DF2 starts from that."]}}, "energy_released_as_the_free_neutral_atom_joins_the_sheet_eV": {"HSE06": 1.27, "r²SCAN+rVV10": 1.54, "rev-vdW-DF2": 1.82}, "charge_with_the_Fermi_level_at_mid_gap": {"HSE06": "0", "screened hybrid": "0", "r²SCAN+rVV10": "0", "rev-vdW-DF2": "0"}, "charges_stable_within_the_gap": {"HSE06": [2, 1, 0], "screened hybrid": [2, 1, 0]}, "charge_transition_levels": [{"transition": "(+2/+1)", "from_the_vacuum_eV": {"HSE06": -6.7, "screened hybrid": -6.86, "r²SCAN+rVV10": -6.83, "rev-vdW-DF2": -6.7, "r²SCAN+rVV10 with spin–orbit coupling": -6.83}, "above_the_valence_band_eV": {"HSE06": 0.74, "screened hybrid": 1.17, "r²SCAN+rVV10": 0.29, "rev-vdW-DF2": 0.25, "r²SCAN+rVV10 with spin–orbit coupling": 0.28}, "below_the_conduction_band_eV": {"HSE06": 1.78, "screened hybrid": 2.42, "r²SCAN+rVV10": 1.67, "rev-vdW-DF2": 1.23, "r²SCAN+rVV10 with spin–orbit coupling": 1.68}}, {"transition": "(+1/0)", "caution": "Some of these results are doubtful; see the notes after them.", "from_the_vacuum_eV": {"HSE06": -6.51, "screened hybrid": -6.58, "r²SCAN+rVV10": -6.55, "rev-vdW-DF2": -6.65, "r²SCAN+rVV10 with spin–orbit coupling": -6.54}, "above_the_valence_band_eV": {"HSE06": 0.94, "screened hybrid": 1.44, "r²SCAN+rVV10": 0.56, "rev-vdW-DF2": 0.3, "r²SCAN+rVV10 with spin–orbit coupling": 0.57}, "below_the_conduction_band_eV": {"HSE06": 1.59, "screened hybrid": 2.14, "r²SCAN+rVV10": 1.39, "rev-vdW-DF2": 1.19, "r²SCAN+rVV10 with spin–orbit coupling": 1.39}, "notes_on_the_results": {"caution": ["At the charge 0, r²SCAN+rVV10 has another shape or spin than HSE06, and rev-vdW-DF2 starts from that."]}}], "agreement_of_the_methods": "HSE06, r²SCAN+rVV10 and rev-vdW-DF2 agree on the sign of the formation energy from the elements, and span 0.16 eV, or 14% of the largest. HSE06, screened hybrid, r²SCAN+rVV10 and rev-vdW-DF2 agree on its charge at mid-gap. From the vacuum, the 4 functionals' (+2/+1) levels span 0.16 eV, or 6% of HSE06's gap. From the vacuum, the 4 functionals' (+1/0) levels span 0.14 eV, or 6% of HSE06's gap.", "states": [{"charge": 2, "method": "HSE06", "net_spin_μB": 0, "structure": "One Se lies 1.59 Å beyond the sheet's outer plane of atoms, bridging two atoms, with 2 S at 2.20 Å. Of the host's atoms, these have drawn apart: S–Sn from 2.56 to 3.19 Å (×2). The sheet bends by 0.2 Å across the cell.", "Bader_charges_e": ["Se +0.44"], "one_electron_levels_in_the_gap_eV": {"HSE06": ["0.18: filled, 58% on S, 35% on Se, 7% on Sn", "2.28: empty, 63% on S, 31% on Sn, 6% on Se"], "r²SCAN+rVV10 with spin–orbit coupling": ["0.16 (×2): filled", "1.64 (×2): empty"]}, "charge_correction_eV": 2.52, "nearest_atoms": ["Se 0.00 0.00 3.11", "S 0.94 1.39 1.69", "S -0.74 -1.51 1.69", "S -2.71 1.57 1.64", "Sn 1.12 -0.65 -0.14", "S 2.87 -1.65 1.36", "Sn -0.87 2.59 0.23", "Sn -2.68 -0.54 0.23"], "next_states_found": [{"higher_by_eV": {"HSE06": 1.02}, "net_spin_μB": 2, "structure": "One Se lies 2.55 Å beyond the sheet's outer plane of atoms, in line with a site of S along the normal, with 1 S at 2.03 Å. Of the host's atoms, these have drawn apart: S–Sn from 2.56 to 3.17 Å (×2) and S–Sn from 2.56 to 3.18 Å."}]}, {"charge": 1, "method": "HSE06", "net_spin_μB": 1, "structure": "One Se lies 2.14 Å beyond the sheet's outer plane of atoms, in line with a site of S along the normal, with 1 S at 2.11 Å.", "largest_moments_μB": ["Se 0.76", "S 0.12"], "Bader_charges_e": ["Se +0.27"], "one_electron_levels_in_the_gap_eV": {"HSE06": ["0.16: up, filled, 49% on S, 46% on Se, 5% on Sn", "0.37: down, filled, 55% on Se, 39% on S, 6% on Sn", "1.66: down, empty, 62% on Se, 30% on S, 8% on Sn"], "r²SCAN+rVV10 with spin–orbit coupling": ["0.17: filled", "0.34: filled", "0.95: empty"]}, "charge_correction_eV": 0.66, "nearest_atoms": ["Se 0.00 0.00 3.59", "S -0.06 -0.03 1.49", "Sn 0.01 -2.25 0.01", "Sn -1.94 1.14 0.00", "S -1.82 -3.20 1.49", "S -3.68 0.02 1.49", "S 1.85 -3.18 1.46", "S -1.83 3.20 1.46", "S 3.64 0.05 1.39", "S 1.86 3.13 1.39"], "next_states_found": [{"higher_by_eV": {"HSE06": 0.29}, "net_spin_μB": 1, "structure": "One S lies 0.56 Å outwards and 0.93 Å sideways from a site of S, with 1 Se at 2.10 Å and 2 Sn at 2.77 Å. From it, that site's other neighbours are 1 Sn at 3.75 Å. One Se lies 1.10 Å outwards and 1.09 Å sideways from a site of S, with 1 S at 2.10 Å and 1 Sn at 2.71 Å. The sheet bends by 0.2 Å across the cell."}, {"higher_by_eV": {"HSE06": 0.3}, "net_spin_μB": 1, "structure": "One Se lies 1.52 Å beyond the sheet's outer plane of atoms, bridging two atoms, with 2 S at 2.24 Å."}]}, {"charge": 0, "method": "HSE06", "net_spin_μB": 0, "structure": "One Se lies 1.12 Å beyond the sheet's outer plane of atoms, with 1 S at 2.14 Å and 1 Sn at 2.62 Å. Of the host's atoms, these have drawn apart: S–Sn from 2.56 to 3.58 Å. The sheet bends by 0.3 Å across the cell.", "Bader_charges_e": ["Se -0.11"], "one_electron_levels_in_the_gap_eV": {"HSE06": ["0.25: filled, 69% on S, 22% on Se, 10% on Sn", "0.64: filled, 45% on S, 45% on Se, 9% on Sn"], "r²SCAN+rVV10 with spin–orbit coupling": ["0.84 (×2): filled", "1.00 (×2): filled"]}, "nearest_atoms": ["Se 0.00 0.00 2.89", "S -1.71 -0.99 2.08", "Sn 1.11 0.64 0.60", "S 1.11 2.92 1.77", "S 3.09 -0.50 1.77", "Sn -2.87 0.52 0.33", "Sn -0.99 -2.75 0.32"], "next_states_found": [{"higher_by_eV": {"HSE06": 0.09}, "net_spin_μB": 0, "structure": "One Se lies 2.04 Å beyond the sheet's outer plane of atoms, in line with a site of S along the normal, with 1 S at 2.10 Å."}]}], "lowest_neutral_shapes_of_the_search": [{"method": "r²SCAN+rVV10, roughly, in the small cell", "above_the_lowest_eV": 0.0, "net_spin_μB": 0, "structure": "One Se lies 2.05 Å beyond the sheet's outer plane of atoms, in line with a site of S along the normal, with 1 S at 2.09 Å."}, {"method": "r²SCAN+rVV10, roughly, in the small cell", "above_the_lowest_eV": 0.16, "net_spin_μB": 0, "structure": "One Se lies 1.12 Å beyond the sheet's outer plane of atoms, with 1 S at 2.14 Å and 1 Sn at 2.65 Å. Of the host's atoms, these have drawn apart: S–Sn from 2.57 to 3.57 Å."}, {"method": "r²SCAN+rVV10, roughly, in the small cell", "above_the_lowest_eV": 0.27, "net_spin_μB": 0, "structure": "One S lies 1.02 Å outwards and 1.20 Å sideways from a site of S, with 1 Se at 2.14 Å and 1 Sn at 2.51 Å. From it, that site's other neighbours are 2 Sn at 3.82 and 3.98 Å. One Se lies 0.52 Å outwards and 0.87 Å sideways from a site of S, with 1 S at 2.14 Å and 2 Sn at 2.71 Å. The sheet bends by 0.1 Å across the cell."}], "run_times": ["r²SCAN+rVV10 single point in our DFT code (36 atoms): 12 s on 4 vCPUs (AMD EPYC).", "r²SCAN+rVV10 rough relaxations of the search, up to eight in turn, in our DFT code, 14 runs (37 atoms): 40 to 946 s each on 4 vCPUs (AMD EPYC 9755).", "relaxations with a learned potential, and not DFT (37 atoms): 10 s on one shared H100.", "r²SCAN+rVV10 single point in our DFT code, 5 runs (108 to 109 atoms): 27 to 180 s each on 16 vCPUs (AMD EPYC, AMD EPYC 9755).", "r²SCAN+rVV10 relaxation in our DFT code, 15 runs (109 atoms): 121 to 443 s each on 16 vCPUs (AMD EPYC 9755, Intel Xeon 6975P-C).", "HSE06 single point in our DFT code (108 atoms): 14 s on one H100.", "HSE06 relaxation in our DFT code, 9 runs (109 atoms): 12 to 28 s each on one H100.", "HSE06 search for a lower electronic state in our DFT code, 4 runs (109 atoms): 32 to 43 s each on one H100.", "r²SCAN+rVV10 search for a lower electronic state in our DFT code, 4 runs (109 atoms): 154 to 333 s each on 16 vCPUs (AMD EPYC 9755, Intel Xeon 6975P-C).", "screened hybrid single point in our DFT code (108 atoms): 26 s on one H200.", "screened hybrid single point with a search for a lower electronic state in our DFT code, 3 runs (109 atoms): 37 to 92 s each on one H100.", "rev-vdW-DF2 single point in our DFT code (108 atoms): 23 s on 16 vCPUs (AMD EPYC).", "rev-vdW-DF2 relaxation with a search for a lower electronic state in our DFT code, 3 runs (109 atoms): 89 to 277 s each on 16 vCPUs (AMD EPYC 9755, Intel Xeon 6975P-C).", "r²SCAN+rVV10 spin–orbit single point in our DFT code (108 atoms): 13 s on one H200.", "r²SCAN+rVV10 spin–orbit single point with a search for a lower electronic state in our DFT code, 3 runs (109 atoms): 13 to 28 s each on one H100."]}